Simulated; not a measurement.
{"formula": "SrClF", "space_group": "P4/nmm", "property": "the elastic constants, and the bulk, shear and Young's moduli", "method": {"name": "small strains, starting from the crystal as relaxed in RPBE", "program": "our DFT code", "run_in": "RPBE", "as_run": ["Our DFT code strained the relaxed crystal, in RPBE."], "in_general": "The cell is strained slightly along each independent direction, its atoms are relaxed, and the elastic constants are read from the stresses, in the ground state's own method and magnetic order. The moduli are Hill's means for a dense polycrystal at 0 K. They say how a perfect crystal gives at first, and nothing of when it yields or breaks. Our DFT code, VASP or ABINIT gives the forces and stresses, and our own scripts fit the constants to them. Outside our DFT code they also relax the atoms, and they correct VASP's stress for its cutoff."}, "notes": ["Our DFT code strained the relaxed crystal, in RPBE."], "structure": {"origin_choice": 2, "cell": {"a": 4.249, "c": 7.22}, "sites": [["Sr", "2c", 0.25, 0.25, 0.1985], ["Cl", "2c", 0.25, 0.25, 0.6445], ["F", "2a", 0.75, 0.25, 0]], "relaxed_in": "RPBE", "starting_structure": "a measured one from the Crystallography Open Database"}, "values": {"bulk_modulus_in_GPa": 38, "shear_modulus_in_GPa": 18, "Young's_modulus_in_GPa": 46}, "notes_on_the_results": {"notes": ["Elastic constants in GPa (atoms relaxed under strains of about 1%, x along a and y in the plane of a and b): C₁₁ = 68.6, C₁₂ = 20.8, C₁₃ = 29.8, C₃₃ = 46.5, C₄₄ = 18.8, C₆₆ = 20.6.", "A polycrystal, by Hill's mean: bulk modulus 38.0 GPa, shear modulus 17.8 GPa, Young's modulus 46.2 GPa, Poisson's ratio 0.30."]}, "run_times": {"this_calculation": ["Our DFT code, RPBE relaxation in a fixed cell for the elastic constants, 5 runs (6 atoms, 128 k-points): from 5 s (1 step) to 8 s (4 steps) on 4 vCPUs (Intel Xeon), summing to 34 s."]}}